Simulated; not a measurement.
{"formula": "CaIrGaSn", "space_group": "Cmc2_1", "property": "Mössbauer parameters", "of": {"nucleus": "193Ir"}, "method": {"name": "r²SCAN", "program": "dft", "known_error": "These runs use's own PAW data, which differ from the ground state's."}, "notes": ["Spin–orbit coupling is left out, which can move the gradients at and beside Ir and Sn. In our tests it moved some heavy elements' by next to nothing, and Bi's in Bi₂Se₃ by over half.", "The line was fitted to shifts from −2.26 to +0.26 mm/s, so one outside that range may be further off."], "values": {"sites": {"Ir": {"isomer_shift_mm_per_s": 0.31, "quadrupole_splitting_mm_per_s": -1.41, "Vzz_1e21_V_per_m2": -8.5, "asymmetry": 0.7, "Vzz_axis": "along a"}}}, "structure": {"cell": {"a": 4.271, "b": 10.607, "c": 7.288}, "sites": [["Ca", "4a", 0, 0.0697, 0], ["Ir", "4a", 0, 0.2114, 0.4776], ["Ga", "4a", 0, 0.3381, 0.7846], ["Sn", "4a", 0, 0.3621, 0.1822]], "relaxed_in": "r²SCAN", "starting_structure": "a calculated one from the Open Quantum Materials Database"}, "ground_state": {"method": "r²SCAN", "program": "dft", "energy_above_hull_meV_per_atom": 13, "magnetic_order": "none"}, "notes_on_the_results": {"notes": ["The parameters are for atoms at rest. Velocities are for the γ ray of 73 keV. The splitting has the sign of eQVzz, for the ground level's tabulated quadrupole moment Q of +751 mb (Stone, IAEA, INDC(NDS)-0833, 2021).", "By Löwdin's projections in the DFT code, Ir's d orbitals hold 8.22 electrons, and dxy + dx²−y² − (dxz + dyz)/2 − dz² is 0.00, with z along the axis of Vzz. These counts move charge from anions to cations, so they compare only between sites with like neighbours, and to about 0.03 electron. A positive imbalance makes Vzz more positive, but uneven p orbitals, which aren't counted, often outweigh it.", "The isomer shift is against Ir metal, from the density at the nucleus by a straight line that is fitted to the measured shifts of 7 sites. So few sites make the known error itself unsure, and five of them are complex ions, which we calculated in salts of our own choice."]}, "run_times": {"this_property": ["r²SCAN single point with electric field gradients (8 atoms, 2,520 k-points): 6.6 min on 4 vCPUs (Intel Xeon).", "r²SCAN single point with electric field gradients on a coarser k-mesh as a check (8 atoms, 1,344 k-points): 1.8 min on 4 vCPUs (Intel Xeon).", "r²SCAN single point (8 atoms, 540 k-points): 48 s on 4 vCPUs (AMD EPYC).", "Together these used 37 vCPU-minutes."]}}